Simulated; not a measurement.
{"guest": "Pd", "face": "Al₃Ta(110)", "about": "Pd in place of Al, from the face inwards. That bears on whether it gathers at the face of a growing film of Al3Ta, or is buried in it. The face was cut from the crystal with a = 3.85, c = 8.55 Å, with Al outermost.", "method": "Plane-wave PAW DFT in VASP 6.6.1, with its usual datasets at 450 eV. rev-vdW-DF2 made the structures, from the proposals of the learned potential PET-MAD. RPBE, BEEF-vdW and r²SCAN+rVV10 are single points on those, with all lengths scaled to each one's own lattice. The face is an ideal one, in a small cell with no other defect, and energies are electronic unless they say otherwise. The slab is Al42Ta12, 10.8 Å thick with its lowest 18 atoms held, in a cell of 0.70 nm² by 24.4 Å. Its k-mesh is 3×3 for structures and 4×4 shifted for energies, which are extrapolated from a Gaussian smearing of 0.2 eV, and have a dipole correction. The slab's runs have no spin, and each state was tested for a magnet from one start in rev-vdW-DF2. Against rev-vdW-DF2's, lengths are +0.9% in RPBE, +0.2% in BEEF-vdW, -0.5% in r²SCAN+rVV10. The guest is counted from solid Pd, and the atom that it replaces from solid Al, which needn't be in equilibrium with this compound.", "search": "One Al atom was replaced in each of 4 of its planes, which belong to 2 unlike sublattices. Energies are compared within each. At each site, PET-MAD relaxed 32 starts up to 1.5 Å off the site, and DFT the lowest one or two that stayed within 2.4 Å of it and left the other atoms on theirs. Any structure in which whole planes of the film had slid was set aside, even if lower, since these values are for the unfaulted film. The guest may be lower between the atoms, on top of the face, or where a neighbour has filled the site, none of which is sought here, and nor is any barrier.", "known_errors": ["Our check against measurements, mostly quoted ones, had only lone atoms in pure metals, with no halogen and only two on a lattice site. It added the interstitials' zero-point energies. For the deepest H's energy against the enthalpy of solution in the bulk, in 14 cases (H), rev-vdW-DF2 was off by a mean 0.11 eV (24% of their mean size), and by 21% in the changes between them, which met our mark. The first figure is 42% in RPBE, 52% in BEEF-vdW and 23% in r²SCAN+rVV10. For the face's state against the deepest, beside the enthalpy of segregation, in 15 cases (C, S, Si and H), rev-vdW-DF2 was off by a mean 0.29 eV (23% of their mean size), and by 56% in the changes between them, which missed our mark. The first figure is 25% in RPBE, 25% in BEEF-vdW and 30% in r²SCAN+rVV10. Those on a lattice site were off by 0.70 eV (50%) and 0.75 eV (79%), against measurements that we had marked beforehand as weak.", "In random samples, the differences between a case's states and tops moved by a mean 0.01 eV (1% of their mean size) and at most 0.10 eV, in 174 cases, with two more k-points each way in rev-vdW-DF2. Lone atoms' formation energies then moved by a mean 0.01 eV (1% of their mean size) and at most 0.14 eV, in 171 cases. The Bader charges' grid wasn't tested.", "Our DFT code, a second code with its own datasets, differed on the energies between states and tops by a mean 0.02 eV (1% of their mean size) and at most 0.14 eV, in 122 cases, and in r²SCAN+rVV10 by a mean 0.02 eV (1% of their mean size) and at most 0.15 eV, in 122 cases. It didn't repeat the formation energies.", "On lattice sites, a larger slab moved those differences in rev-vdW-DF2 by a mean 0.11 eV (13% of their mean size) and at most 0.53 eV, in 18 cases, and the formation energies by a mean 0.09 eV (5% of their mean size) and at most 0.59 eV, in 20 cases.", "Between the atoms, a larger slab moved those differences in rev-vdW-DF2 by a mean 0.08 eV (4% of their mean size) and at most 0.37 eV, in 9 cases, and the formation energies by a mean 0.05 eV (4% of their mean size) and at most 0.20 eV, in 9 cases.", "With three times the starts, on the same potential, 1 of 119 states and 1 of 15 tops were new or over 0.05 eV lower."], "sites": [{"site_under_the_outermost_atoms_Å": 0.0, "sublattice": "A", "the_guest_lies": "in the site", "formation_energy_eV": {"rev-vdW-DF2": -0.3, "RPBE": -0.44, "BEEF-vdW": -0.34, "r²SCAN+rVV10": -0.14, "range": "0.30 eV, 98% of their mean size", "signs": "agree"}, "energy_over_that_at_5.3_Å_eV": {"rev-vdW-DF2": 0.0, "RPBE": -0.15, "BEEF-vdW": -0.18, "r²SCAN+rVV10": -0.02, "range": "0.18 eV, of values near zero", "signs": "too near zero to tell"}, "in_rev-vdW-DF2": {"move_off_the_site_Å": 0.04, "height_over_the_clean_face's_outermost_atoms_Å": -0.04, "nearest_neighbours_Å": {"Al": [2.53, 2.62, 2.62, 2.65, 2.65], "Ta": [2.88, 2.88]}, "bader_charge_e": -1.61, "largest_move_of_a_film_atom_Å": 0.12, "it_and_its_neighbours_Å": "Pd 0.00 0.00 -0.04; Al 0.00 0.00 -2.57; Al -0.06 2.62 0.03; Al 0.06 -2.62 0.03; Al 2.07 1.33 -1.03; Al -2.07 -1.33 -1.03; Ta 2.19 -1.41 -1.28; Ta -2.19 1.41 -1.28"}}, {"site_under_the_outermost_atoms_Å": 1.1, "sublattice": "B", "the_guest_lies": "in the site", "formation_energy_eV": {"rev-vdW-DF2": -0.14, "RPBE": -0.17, "BEEF-vdW": -0.06, "r²SCAN+rVV10": 0.02, "range": "0.19 eV, of values near zero", "signs": "too near zero to tell"}, "energy_over_that_at_4.0_Å_eV": {"rev-vdW-DF2": -0.51, "RPBE": -0.51, "BEEF-vdW": -0.53, "r²SCAN+rVV10": -0.55, "range": "0.04 eV, 8% of their mean size", "signs": "agree"}, "in_rev-vdW-DF2": {"move_off_the_site_Å": 0.08, "height_over_the_clean_face's_outermost_atoms_Å": -0.97, "nearest_neighbours_Å": {"Al": [2.61, 2.61, 2.61, 2.61, 3.0, 3.0, 3.0, 3.0], "Ta": [2.84, 2.85, 3.04]}, "bader_charge_e": -1.61, "largest_move_of_a_film_atom_Å": 0.11, "it_and_its_neighbours_Å": "Pd 0.00 0.00 -0.97; Al 2.03 1.33 -0.01; Al -2.03 1.33 -0.01; Al -2.03 -1.33 -0.01; Al 2.03 -1.33 -0.01; Ta 0.00 -2.83 -1.26; Ta 0.00 2.83 -1.26; Al -2.10 1.36 -2.63; Al -2.10 -1.36 -2.63; Al 2.10 -1.36 -2.63; Al 2.10 1.36 -2.63; Ta 0.00 0.00 -4.02"}}, {"site_under_the_outermost_atoms_Å": 4.0, "sublattice": "B", "the_guest_lies": "in the site", "formation_energy_eV": {"rev-vdW-DF2": 0.37, "RPBE": 0.34, "BEEF-vdW": 0.47, "r²SCAN+rVV10": 0.57, "range": "0.23 eV, 53% of their mean size", "signs": "agree"}, "in_rev-vdW-DF2": {"move_off_the_site_Å": 0.12, "height_over_the_clean_face's_outermost_atoms_Å": -3.85, "nearest_neighbours_Å": {"Al": [2.73, 2.73, 2.77, 2.77, 2.86, 2.86, 2.91, 2.91], "Ta": [2.75, 2.8, 2.8, 2.89]}, "bader_charge_e": -1.47, "largest_move_of_a_film_atom_Å": 0.16, "it_and_its_neighbours_Å": "Pd 0.00 0.00 -3.85; Al 2.05 1.35 -2.65; Al 2.05 -1.35 -2.65; Ta -0.03 0.00 -1.10; Al -2.10 1.35 -2.65; Al -2.10 -1.35 -2.65; Ta -0.03 2.80 -3.99; Ta -0.03 -2.80 -3.99; Al 2.05 -1.34 -5.33; Al 2.05 1.34 -5.33; Ta -0.04 0.00 -6.74; Al -2.12 -1.34 -5.33; Al -2.12 1.34 -5.33"}}, {"site_under_the_outermost_atoms_Å": 5.3, "sublattice": "A", "the_guest_lies": "in the site", "formation_energy_eV": {"rev-vdW-DF2": -0.3, "RPBE": -0.29, "BEEF-vdW": -0.16, "r²SCAN+rVV10": -0.13, "range": "0.17 eV, 77% of their mean size", "signs": "agree"}, "in_rev-vdW-DF2": {"move_off_the_site_Å": 0.03, "height_over_the_clean_face's_outermost_atoms_Å": -5.37, "nearest_neighbours_Å": {"Al": [2.64, 2.66, 2.66, 2.7, 2.74, 2.74, 2.78, 2.78], "Ta": [2.92, 2.92, 2.95, 2.95]}, "bader_charge_e": -1.86, "largest_move_of_a_film_atom_Å": 0.12, "it_and_its_neighbours_Å": "Pd 0.00 0.00 -5.37; Al 0.00 0.00 -2.73; Al 0.00 -2.66 -5.35; Al 0.00 2.66 -5.35; Al 0.00 0.00 -8.07; Al -2.03 1.32 -6.67; Al 2.03 -1.32 -6.67; Al -2.04 -1.32 -4.02; Al 2.04 1.32 -4.02; Ta -2.18 -1.40 -6.72; Ta 2.18 1.40 -6.72; Ta 2.18 -1.40 -3.95; Ta -2.18 1.40 -3.95"}}], "run_times": ["rev-vdW-DF2 single points on a crystal at several volumes in VASP, 3 runs (1 to 4 atoms): 364 to 444 s each on 16 vCPUs (AMD EPYC).", "RPBE single points on a crystal at several volumes in VASP, 3 runs (1 to 4 atoms): 19 to 73 s each on 16 vCPUs (AMD EPYC).", "BEEF-vdW single points on a crystal at several volumes in VASP, 3 runs (1 to 4 atoms): 225 to 571 s each on 16 vCPUs (AMD EPYC, Intel Xeon).", "r²SCAN+rVV10 single points on a crystal at several volumes in VASP, 3 runs (1 to 4 atoms): 84 to 232 s each on 16 vCPUs (AMD EPYC).", "a search with the learned potential PET-MAD, 5 runs (54 atoms): 43 to 78 s each on 16 vCPUs (AMD EPYC).", "rev-vdW-DF2 relaxation of a slab in VASP, with the learned potential PET-MAD choosing the steps, 6 runs (54 atoms): 305 to 571 s each on 16 vCPUs (AMD EPYC, Intel Xeon).", "rev-vdW-DF2 single point on a slab in VASP, with Bader's charges by critic2, 5 runs (54 atoms): 267 to 489 s each on 16 vCPUs (AMD EPYC, Intel Xeon).", "RPBE, BEEF-vdW and r²SCAN+rVV10 single points on a slab in VASP, 5 runs (54 atoms): 1,260 to 2,658 s each on 16 vCPUs (AMD EPYC, Intel Xeon).", "rev-vdW-DF2 test for spin in VASP, 5 runs (54 atoms): 632 to 1,116 s each on 16 vCPUs (AMD EPYC, Intel Xeon)."]}